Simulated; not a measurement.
{"formula": "CsFeBr4", "space_group": "Pnma", "property": "band gap", "method": {"name": "HSE06, without phonons or spin–orbit coupling", "program": "dft", "known_error": "In our tests on 44 magnetic insulators of 3d metals, HSE06 missed the measured gap, mostly an edge of absorption, by 0.7 eV on average, and was usually too wide."}, "notes": ["Excitations within a partly filled d shell can absorb light far below this gap.", "The remaining notes are on the crystal's structure and ground state.", "A real form can lie above another if it is made at high pressure or temperature. DFT can also misrank two forms, as r²SCAN puts rutile above anatase, and hcp Co above bcc.", "r²SCAN+U+rVV10 can choose the wrong magnetic order, or give one to a crystal that really has none."], "values": {"band_gap_eV": 3.08, "gap_type": "direct", "valence_top_at": "Γ", "conduction_bottom_at": "Γ", "least_direct_gap_eV": 3.08, "sizes_of_the_largest_moments_within_atomic_spheres_μB": {"Fe": 3.92, "Br": 0.13}}, "structure": {"cell": {"a": 12.092, "b": 7.429, "c": 9.785}, "sites": [["Cs", "4c", 0.1803, 0.25, 0.1784], ["Fe", "4c", 0.0726, 0.25, 0.6918], ["Br", "4c", 0.2345, 0.25, 0.5592], ["Br", "4c", 0.4089, 0.25, 0.9361], ["Br", "8d", 0.0815, -0.002, 0.8369]], "relaxed_in": "r²SCAN+U+rVV10 (U = 2.5 eV on Fe)", "starting_structure": "a measured one from the Crystallography Open Database"}, "ground_state": {"method": "r²SCAN+U+rVV10", "program": "dft", "energy_above_hull_meV_per_atom": 11, "band_gap_eV": 2.21, "magnetic_order": "antiferromagnetic"}, "notes_on_the_results": {"notes": ["The remaining notes are on the crystal's structure and ground state.", "Another structure of this formula, one built by analogy with a form of CsFeI₄, in space group P2_1/c, lies 10 meV per atom below the crystal."]}, "run_times": {"this_property": ["HSE06 single point with band energies (24 atoms, 12 k-points, bands at 6 k-points, spin-polarised): 2.0 min on 32 vCPUs (AMD EPYC)."]}}